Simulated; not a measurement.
{"material": "amorphous ZnSnO₃", "defect": "P in place of Sn", "method": "These results are calculated by density functional theory, in the hybrid HSE06 unless a key names another functional. The film is modelled by 6 periodic cells, with no surface, which were chosen from 8 for a low energy and a wide gap. First the learned potential PET-MAD-S 1.6 quenched them from the melt at about 60 K/ps, with springs to keep hot anions from pairing. r²SCAN then aged each by keeping whichever of over 100 local disturbances lowered it, and r²SCAN+rVV10 relaxed it to zero stress. Plain r²SCAN then relaxed its atoms once more. Each site is a random Sn atom of a cell. The film only relaxes about the defect, and isn't melted or annealed with it, so an impurity that was there during growth may be bonded otherwise. Our plane-wave PAW DFT code relaxed each charge at fixed volume and spin, first in r²SCAN (500 eV) from distorted starts and from the neighbouring charges' structures, and then in HSE06 (450 eV) from the best of those, at the k-point (¼, ¼, ¼), with Γ too for the band edges. Spin–orbit coupling and zero-point motion are left out. Charged cells have Kumagai and Oba's correction, and vertical levels that of Gake et al., both in our own code, with the film's dielectric constants from perturbation theory in r²SCAN, at Γ in one to three of its cells.", "known_error": "In our tests, mostly on vacancies, H and main-group guests in oxides and nitrides, a site's thermodynamic level in HSE06 moved by 0.05 eV in VASP at the same structures (root mean square), by 0.2 in a cell four times as large, and by 0.2 with 60% more starts, which moved a mean of six sites by 0.1. Most hardly moved, and a few by 1 eV or more. Those starts moved HSE06's vertical levels by 0.4 eV, and formation energies in both HSE06 and r²SCAN by 0.2, apart from two sites in Si₃N₄. Where we compared them, HSE06's gaps of such cells lay from about 1.5 eV under measured ones (SiO₂ and AlN) to about 1 over (Nb₂O₅), so whether a level near an edge is in a real film's gap isn't settled.", "check_against_measurements": "In HSE06, eleven vertical levels in amorphous oxides were 0.9 eV from measured absorption, photoemission and detrapping energies (root mean square), which misses our bar of 0.6, though an absorption also has the attraction that these leave out. The error in a change was 1.2 eV, against 2.1 for predicting none. HSE06's thermodynamic levels in two silicate glasses failed against redox potentials in melts: under 80% of pairs were in order, and changes were worse than predicting none. A melt compensates each charge and these cells don't, and the errors follow the defect's charge, by about 1 eV for each unit.", "definitions": "A level is the Fermi level at which two relaxed charges are equal in energy, whatever barrier lies between them. A vertical level keeps the atoms of its first charge, and has no attraction between electron and hole. Each method's edges are its own highest filled and lowest empty levels of the same cell with nothing added. They can be tail states, and they and the film's own traps can lie on the miscoordinated atoms that a fast quench leaves. U is the level at which a charge gains an electron less that at which it loses one. It is given only at sites where every carrier is on or beside the defect, and the spin on the P changes in both steps with no bond between anions made or broken, so its mean needn't be the difference of the mean levels. A carrier counts as spread if under about half of it lies in a sphere of 15 atoms' volume. So small a cell can't hold a shallow, hydrogen-like state. A state with no unpaired electron is spin-restricted. Each method has its own state of each charge, which is the lowest that it found, except that one with a spread carrier has to be 0.7 eV lower to count, and one with a carrier trapped elsewhere 0.5 eV. Charges that weren't tried can be lower, as the film itself can trap further carriers. A bond is any contact within 0.45 Å of the covalent radii's sum that no third atom bridges at over 80°. Formation energies have the Fermi level at the method's own valence edge, and exchange atoms with black P and grey Sn. They leave out what the glass itself gained, where undoing the defect shows a gain. If the P held all the change, its formal valence would be the charge plus 4. An atom's spin or share is that in its Voronoi cell.", "charges_tried": ["+1", "0", "−1"], "site": "4 of 6", "place_angstrom": [4.84, 7.52, 8.68], "bonds_of_the_Sn_that_was_there_in_r2scan": "O at 1.99, O at 2.02, O at 2.08, O at 2.10, O at 2.10, O at 2.25 Å", "the_host_cells_atoms_by_number_of_bonds_in_r2scan": {"O": {"2": 1, "3": 41, "4": 21}, "Sn": {"5": 6, "6": 15}, "Zn": {"3": 2, "4": 13, "5": 5, "6": 1}}, "structure_before_relaxing_made_from_the_r2scan_host": {"lattice_angstrom": [[10.878, 0.006, -0.156], [0.005, 10.866, -0.196], [-0.155, -0.196, 11.021]], "positions_angstrom": {"O1": [0.79, 6.66, 10.83], "O2": [1.73, 5.79, 3.19], "O3": [7.21, 0.14, 10.57], "O4": [5.81, 7.88, 1.13], "O5": [3.27, 4.72, 0.95], "O6": [8.1, 3.41, 1.06], "O7": [7.41, 4.2, 3.84], "O8": [0.83, 9.95, 6.44], "O9": [6.06, 5.36, 0.5], "O10": [10.7, 8.04, 2.7], "O11": [5.82, 1.5, 4.81], "O12": [10.4, 9.46, -0.04], "O13": [7.5, 3.48, 9.47], "O14": [6.75, 4.44, 6.76], "O15": [9.87, 5.52, 4.72], "O16": [2.96, 7.8, 2.01], "O17": [8.99, 9.56, 7.73], "O18": [9.81, 4.6, 7.81], "O19": [7.84, 8.43, 10.53], "O20": [10.19, 10.76, 4.23], "O21": [3.3, 8.38, 7.54], "O22": [1.54, 9.89, 9.2], "O23": [3.86, 0.44, 8.86], "O24": [8.97, 5.85, 9.97], "O25": [3.76, -0.02, 6.11], "O26": [9.73, 0.83, 9.32], "O27": [2.49, 2.2, 0.4], "O28": [3.95, 6.12, 5.53], "O29": [7.35, 7.23, 4.54], "O30": [10.14, 4.3, 2.32], "O31": [4.91, 6.12, 2.88], "O32": [1.84, 1.92, 5.36], "O33": [6.5, 1.12, 7.86], "O34": [8.63, 6.58, 1.6], "O35": [1.5, 3.01, 2.9], "O36": [5.41, 2.82, 1.73], "O37": [4.01, 3.56, 3.97], "O38": [3.8, 2.98, 6.84], "O39": [7.75, 9.29, 2.17], "O40": [5.23, 10.65, 1.62], "O41": [3.5, 1.09, 3.16], "O42": [1.72, 4.1, 8.83], "O43": [4.67, 3.0, 9.84], "O44": [4.52, 8.79, 3.88], "O45": [7.25, 10.03, 5.17], "O46": [1.22, 1.34, 7.93], "O47": [6.4, 6.35, 9.11], "O48": [6.02, 8.67, 7.16], "O49": [8.35, 6.66, 7.02], "O50": [9.0, 1.54, 6.76], "O51": [5.23, 9.17, 9.79], "O52": [10.28, 2.73, 4.35], "O53": [3.89, 5.8, 8.02], "O54": [3.52, 7.13, 10.26], "O55": [10.76, 1.19, 1.8], "O56": [1.66, 10.2, 3.4], "O57": [9.75, 8.15, 5.33], "O58": [1.45, 4.71, 5.99], "O59": [1.88, 7.72, 5.15], "O60": [2.55, 10.08, 0.68], "O61": [0.76, 6.72, 7.92], "O62": [7.9, 1.26, 2.95], "O63": [10.71, 3.93, 10.73], "Sn64": [6.34, 3.48, 0.01], "Sn65": [9.3, 4.96, 0.64], "Sn66": [7.91, 8.45, 6.25], "Sn67": [0.55, 4.47, 4.11], "Sn68": [7.85, 5.16, 8.32], "Sn69": [3.32, 6.93, 3.86], "Sn70": [8.88, 9.98, 9.74], "Sn71": [2.45, 6.61, 6.84], "Sn72": [6.51, 9.68, 0.46], "Sn73": [3.37, 2.98, 2.11], "Sn74": [4.36, 6.45, 0.9], "Sn75": [10.35, 0.28, 7.44], "Sn76": [3.89, 1.79, 5.08], "Sn77": [1.74, 3.07, 7.1], "Sn78": [3.5, 9.91, 2.43], "Sn79": [8.72, 3.0, 3.04], "Sn80": [0.16, 5.34, 9.41], "Sn81": [0.42, 9.03, 4.6], "Sn82": [2.56, 10.3, 7.49], "Sn83": [0.66, 1.23, 3.84], "Zn84": [7.7, 5.4, 5.32], "Zn85": [4.86, 2.05, 8.22], "Zn86": [1.83, 8.23, 10.15], "Zn87": [8.21, 1.94, 8.58], "Zn88": [8.4, 10.45, 3.55], "Zn89": [10.22, 6.28, 6.47], "Zn90": [2.9, 3.63, 10.24], "Zn91": [9.32, 8.44, 1.23], "Zn92": [9.17, 6.95, 3.56], "Zn93": [4.89, 4.78, 6.7], "Zn94": [0.6, 2.69, 0.96], "Zn95": [7.25, 1.08, 6.02], "Zn96": [5.64, 4.38, 3.31], "Zn97": [5.23, 9.6, 5.56], "Zn98": [7.25, 6.86, -0.06], "Zn99": [0.74, 10.53, 1.01], "Zn100": [2.76, 0.31, 10.47], "Zn101": [5.98, 1.25, 2.86], "Zn102": [1.1, 6.97, 1.72], "Zn103": [6.34, 7.88, 3.04], "Zn104": [5.85, 10.46, 8.57], "P105": [4.84, 7.52, 8.68]}}, "gap_in_hse06_ev": 2.5, "gap_in_r2scan_ev": 1.29, "levels": [{"charges": "+1/0", "above_valence_edge_in_hse06_ev": null, "below_conduction_edge_in_hse06_ev": null, "notes_on_hse06": ["Here there is no value, as a carrier is spread over the cell at charge 0."]}, {"charges": "0/−1", "above_valence_edge_in_hse06_ev": null, "below_conduction_edge_in_hse06_ev": null, "notes_on_hse06": ["Here there is no value, as a carrier is spread over the cell at charge 0."]}, {"charges": "+1/−1", "above_valence_edge_in_hse06_ev": 3.04, "below_conduction_edge_in_hse06_ev": -0.54, "above_valence_edge_in_r2scan_ev": 2.08, "notes_on_hse06": ["Here it lies above the conduction edge, so charge −1 is at best metastable.", "Here a carrier lies mainly on the film's atoms beyond the defect's first neighbours at charge −1, in a trap that the film has anyway or that the defect made."]}], "states_in_hse06": [{"charge": "+1", "unpaired_electrons": 0, "lowest_of_the_charges_tried_at_fermi_levels": "throughout the gap", "formation_energy_in_r2scan_ev": -2.82, "correction_included_in_hse06_ev": 0.06, "bonds_of_the_added_P": "O at 1.53, O at 1.54, O at 1.54, O at 1.54 Å", "unpaired_electrons_tried_in_either_method": [0], "starts": {"HSE06": 1, "r²SCAN": 7}, "largest_force_ev_per_angstrom": 0.025, "relaxed_positions_of_atoms_that_moved_over_0.15_angstrom": {"O3": [6.83, -0.14, 10.38], "O6": [8.14, 3.32, 0.94], "O8": [0.76, 10.18, 6.39], "O9": [6.15, 5.26, 0.78], "O12": [10.32, 9.46, -0.2], "O14": [6.74, 4.66, 6.76], "O21": [3.29, 8.82, 7.16], "O22": [1.26, 10.1, 9.06], "O23": [3.84, 0.33, 9.0], "O25": [3.82, 0.24, 6.23], "O26": [9.51, 0.84, 9.45], "O28": [3.67, 6.05, 5.66], "O31": [4.89, 6.09, 3.13], "O34": [8.77, 6.54, 1.61], "O40": [5.15, 10.52, 1.59], "O42": [1.87, 4.26, 8.79], "O45": [7.46, 10.05, 5.03], "O46": [1.22, 1.52, 7.98], "O47": [6.22, 6.27, 9.33], "O48": [6.15, 8.88, 7.05], "O49": [8.4, 6.8, 7.17], "O51": [5.02, 8.48, 9.6], "O53": [4.23, 6.5, 7.97], "O54": [3.84, 6.43, 10.29], "O58": [1.23, 4.72, 5.99], "O60": [2.39, 10.1, 0.76], "O61": [0.85, 6.89, 8.0], "O62": [7.84, 1.19, 2.69], "Sn69": [3.19, 6.86, 3.91], "Sn70": [8.65, 9.94, 9.66], "Sn71": [2.5, 7.07, 6.92], "Sn72": [6.46, 9.54, 0.53], "Sn74": [4.42, 6.3, 1.17], "Sn75": [10.35, 0.34, 7.62], "Sn79": [8.73, 2.87, 2.94], "Sn82": [2.45, 10.59, 7.44], "Zn86": [0.84, 8.42, 9.82], "Zn87": [8.06, 1.95, 8.52], "Zn95": [7.19, 0.92, 6.07], "Zn97": [4.8, 9.38, 5.8], "Zn98": [7.3, 6.76, 0.16], "Zn99": [0.56, 10.55, 1.03], "Zn103": [6.26, 7.97, 3.23], "Zn104": [5.66, 10.17, 8.46], "P105": [4.86, 6.99, 9.28]}}, {"charge": "0", "unpaired_electrons": 1, "carriers": "some spread over the cell", "bonds_of_the_added_P": "O at 1.53, O at 1.54, O at 1.54, O at 1.54 Å", "atoms_with_most_spin": [{"atom": "Sn71", "spin": 0.04, "from_the_added_atom_angstrom": 3.3, "bonds": "O at 1.95, O at 1.99, O at 2.00, O at 2.07, O at 2.11 Å"}], "unpaired_electrons_tried_in_either_method": [1], "starts": {"HSE06": 2, "r²SCAN": 17}, "largest_force_ev_per_angstrom": 0.017, "relaxed_positions_of_atoms_that_moved_over_0.15_angstrom": {"O3": [6.84, -0.14, 10.38], "O6": [8.15, 3.32, 0.94], "O8": [0.76, 10.18, 6.39], "O9": [6.15, 5.26, 0.77], "O12": [10.33, 9.46, -0.2], "O14": [6.75, 4.65, 6.75], "O21": [3.28, 8.8, 7.16], "O22": [1.28, 10.09, 9.07], "O23": [3.85, 0.32, 9.01], "O25": [3.82, 0.23, 6.23], "O26": [9.51, 0.84, 9.44], "O28": [3.68, 6.05, 5.65], "O31": [4.9, 6.09, 3.13], "O40": [5.15, 10.52, 1.59], "O42": [1.87, 4.27, 8.8], "O45": [7.45, 10.05, 5.03], "O46": [1.22, 1.51, 7.98], "O47": [6.23, 6.27, 9.33], "O48": [6.15, 8.87, 7.06], "O49": [8.4, 6.82, 7.19], "O51": [5.02, 8.47, 9.59], "O53": [4.25, 6.49, 7.96], "O54": [3.85, 6.42, 10.28], "O58": [1.24, 4.74, 5.99], "O60": [2.39, 10.1, 0.76], "O61": [0.83, 6.91, 8.02], "O62": [7.84, 1.18, 2.69], "Sn69": [3.2, 6.85, 3.91], "Sn70": [8.66, 9.94, 9.65], "Sn71": [2.49, 7.04, 6.92], "Sn72": [6.47, 9.54, 0.53], "Sn74": [4.42, 6.29, 1.17], "Sn75": [10.34, 0.36, 7.6], "Sn79": [8.74, 2.86, 2.94], "Sn82": [2.45, 10.58, 7.45], "Zn86": [0.85, 8.41, 9.82], "Zn87": [8.05, 1.95, 8.52], "Zn95": [7.18, 0.92, 6.06], "Zn97": [4.79, 9.36, 5.8], "Zn98": [7.3, 6.76, 0.15], "Zn99": [0.57, 10.54, 1.04], "Zn103": [6.26, 7.95, 3.22], "Zn104": [5.66, 10.17, 8.46], "P105": [4.87, 6.99, 9.27]}}, {"charge": "−1", "unpaired_electrons": 0, "carriers": "some trapped elsewhere in the film", "formation_energy_in_r2scan_ev": 1.35, "correction_included_in_hse06_ev": 0.25, "bonds_of_the_added_P": "O at 1.50, O at 1.54, O at 1.55, O at 1.55 Å", "trapped_pairs": [{"what": "a pair of electrons", "mainly_on": [{"atom": "Sn71", "share": 0.37, "from_the_added_atom_angstrom": 3.3, "bonds": "O at 2.04, O at 2.12, O at 2.28, O at 2.29 Å"}, {"atom": "O61", "share": 0.18, "from_the_added_atom_angstrom": 5.0, "bonds": "Zn at 1.95, Zn at 1.96, Sn at 2.00 Å"}]}], "other_minima": [{"uncorrected_energy_over_this_in_hse06_ev": 0.15, "unpaired_electrons": 0, "carriers": "some spread over the cell"}, {"uncorrected_energy_over_this_in_hse06_ev": 0.63, "unpaired_electrons": 2, "carriers": "some away from the defect"}], "unpaired_electrons_tried_in_either_method": [0, 2], "starts": {"HSE06": 3, "r²SCAN": 22}, "largest_force_ev_per_angstrom": 0.02, "relaxed_positions_of_atoms_that_moved_over_0.15_angstrom": {"O3": [6.9, -0.13, 10.37], "O8": [0.8, 10.21, 6.34], "O9": [6.11, 5.25, 0.85], "O11": [5.92, 1.65, 4.78], "O12": [10.39, 9.44, -0.2], "O20": [10.23, 10.77, 4.06], "O21": [3.42, 8.86, 7.13], "O22": [1.25, 10.09, 9.0], "O23": [3.87, 0.35, 9.0], "O25": [3.87, 0.29, 6.21], "O26": [9.56, 0.83, 9.47], "O28": [3.78, 6.11, 5.64], "O31": [4.88, 6.14, 3.09], "O34": [8.78, 6.52, 1.62], "O38": [3.83, 3.14, 6.87], "O42": [1.77, 4.25, 8.8], "O45": [7.51, 10.08, 5.01], "O46": [1.28, 1.5, 7.98], "O47": [6.39, 6.25, 9.47], "O48": [6.23, 8.98, 7.05], "O51": [5.21, 8.5, 9.64], "O53": [4.65, 6.64, 7.87], "O54": [3.96, 6.44, 10.19], "O58": [1.19, 4.66, 5.96], "O59": [1.87, 7.85, 5.07], "O61": [0.11, 7.01, 8.31], "O62": [7.86, 1.22, 2.72], "Sn69": [3.2, 6.88, 3.95], "Sn70": [8.71, 9.93, 9.68], "Sn71": [2.54, 7.02, 7.1], "Sn72": [6.49, 9.53, 0.48], "Sn74": [4.38, 6.34, 1.13], "Sn75": [10.43, 0.31, 7.67], "Sn76": [3.98, 1.93, 5.08], "Sn82": [2.51, 10.57, 7.41], "Zn86": [0.68, 8.3, 9.67], "Zn88": [8.45, 10.49, 3.41], "Zn93": [4.91, 4.95, 6.65], "Zn95": [7.21, 0.93, 6.07], "Zn97": [4.82, 9.37, 5.8], "Zn98": [7.32, 6.75, 0.28], "Zn99": [0.66, 10.41, 1.12], "Zn103": [6.25, 8.01, 3.21], "Zn104": [5.69, 10.23, 8.45], "P105": [5.06, 7.01, 9.26]}}]}